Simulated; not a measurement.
{"material": "amorphous Si₂₆Ge₅Se₅₆S₁₃", "nominal_atomic_percent": {"Ge": 5.0, "S": 13.0, "Se": 56.0, "Si": 26.0}, "how_its_cells_were_made": "A learned potential (a NEP) cooled 6 melts of about 100 atoms (starting temperature 1200 K) at 0.7 K/ps, under 0.3 GPa, and another, PET-MAD, annealed them. VASP, in r²SCAN+rVV10 without spin, then relaxed each glass's atoms and volume at 0 K. The melts were cooled under a load, which was chosen to bring six trial glasses near their measured densities. So fast a quench leaves more disorder than a real glass has, and the composition may really crystallise or unmix.", "cell": "Number 5 of 6. One cell's values scatter about the glass's.", "atoms_in_the_cell": {"Ge": 5, "S": 13, "Se": 56, "Si": 26}, "structure": {"method": "A learned potential's quench, last relaxed in r²SCAN+rVV10 by our DFT code.", "cubic_cell_side_angstrom": 14.482, "positions_angstrom": {"Ge": [[13.31, 7.15, 3.57], [13.4, 3.85, 12.74], [1.37, 14.14, 11.85], [7.9, 9.54, 2.54], [0.39, 8.9, 5.44]], "S": [[9.27, 12.65, 4.3], [3.75, 9.8, 0.92], [0.47, 8.63, 3.21], [7.84, 2.21, 4.51], [2.09, 2.22, 1.48], [5.06, 4.1, 9.01], [7.97, 6.02, 8.64], [2.35, 8.23, 6.36], [2.7, 12.48, 12.9], [7.15, 5.18, 2.47], [6.18, 13.46, 13.04], [2.9, 6.29, 11.03], [1.26, 13.16, 9.52]], "Se": [[13.76, 4.85, 3.21], [3.37, 1.13, 11.66], [6.17, 11.1, 2.95], [4.3, 13.92, 1.8], [1.0, 4.73, 13.5], [11.28, 13.61, 1.11], [9.86, 10.39, 1.5], [9.8, 13.72, 8.73], [12.6, 11.99, 3.87], [6.23, 2.98, 10.57], [1.97, 9.77, 9.76], [13.02, 4.21, 6.82], [6.31, 5.28, 5.75], [1.06, 8.58, 13.31], [8.3, 8.17, 4.46], [10.48, 3.19, 2.15], [6.25, 6.07, 11.85], [5.0, 7.77, 8.68], [2.41, 14.34, 4.37], [3.98, 6.51, 0.1], [8.2, 9.03, 10.67], [4.59, 9.34, 12.08], [4.95, 12.65, 10.0], [3.45, 11.88, 6.77], [12.82, 1.91, 13.97], [13.14, 0.67, 8.23], [9.45, 11.94, 12.18], [9.86, 1.47, 11.86], [0.7, 13.21, 1.37], [2.01, 3.44, 5.86], [11.67, 5.42, 13.18], [14.08, 6.73, 10.53], [6.22, 13.89, 5.29], [11.3, 7.14, 2.3], [13.58, 1.29, 3.11], [10.17, 3.08, 8.53], [12.95, 7.64, 5.88], [5.6, 2.3, 0.2], [12.72, 13.61, 11.4], [7.05, 1.06, 9.5], [4.67, 7.71, 3.64], [10.96, 1.17, 5.38], [13.37, 2.8, 10.62], [3.64, 0.88, 7.76], [7.9, 14.27, 1.61], [0.25, 10.95, 6.65], [8.56, 5.56, 12.13], [11.43, 8.82, 12.79], [0.65, 3.86, 7.76], [7.11, 8.21, 0.74], [11.05, 6.79, 9.56], [11.51, 10.73, 9.55], [14.48, 0.1, 6.36], [10.33, 4.95, 5.16], [4.48, 2.89, 3.82], [5.92, 12.05, 6.67]], "Si": [[8.93, 6.89, 10.32], [11.85, 2.25, 7.21], [6.67, 6.65, 3.98], [1.17, 0.62, 2.57], [6.54, 3.82, 4.0], [6.06, 5.9, 9.55], [3.17, 13.34, 8.76], [4.24, 13.59, 12.02], [5.97, 0.03, 0.38], [2.12, 9.98, 7.53], [10.62, 12.14, 2.73], [3.56, 8.23, 10.38], [11.47, 5.0, 3.12], [3.29, 8.54, 13.76], [9.86, 2.88, 4.35], [7.35, 12.96, 3.42], [12.15, 1.28, 11.87], [10.18, 9.99, 11.25], [4.93, 8.09, 1.44], [9.31, 1.28, 9.63], [13.18, 13.64, 2.37], [1.97, 1.2, 6.23], [10.81, 12.69, 10.5], [12.07, 6.98, 11.58], [1.12, 6.6, 12.18], [4.15, 1.74, 1.85]]}}, "density": {"method": "The volume that VASP's r²SCAN+rVV10 gave after the learned potential's quench.", "known_error": "It was about 4% under the measured density in 32 chalcogenide glasses and films.", "g_per_cm3": 3.24}, "thermal_conductivity": {"method": "Calculated by the harmonic theory of Allen and Feldman, in r²SCAN+rVV10 without spin, by our plane-wave PAW DFT code. That relaxed the cell's atoms again at its volume, to 0.003 eV/Å, and found its force constants by perturbation theory, at 300 eV and Γ. They were interpolated to 4×4×4 wavevectors, with the long-ranged forces of the Born charges. A mode's diffusivity sums its couplings to the others by the heat flux, and we gave that sum's delta function a Gaussian's standard deviation of 0.54 meV, which is four spacings of the lower half of the modes. The modes have Bose–Einstein statistics, and the structure is frozen at every temperature. Anharmonicity, the long free paths of sound waves, any electrons' heat and a film's interfaces are left out.", "known_error": "It usually reads low, and it failed its check on changes. For about 35 chalcogenide glasses and films at room temperature, it gave a median of about 0.75 of the measured value, and 0.6 to 1.15 for eight in ten. Most bulk selenides read about 0.7, as did Ge₂Sb₂Te₅, the best-measured film, while one laboratory's films and two Te-rich glasses mostly read high. It followed the changes among bulk Ge–Ga–Se glasses, but among like tellurides it did worse than assuming none. Other temperatures are unchecked, and many such glasses soften or crystallise below 600 K.", "at_300_k_w_per_m_k": 0.172, "along_x_y_and_z_at_300_k_w_per_m_k": [0.214, 0.18, 0.121], "by_temperature_w_per_m_k": {"100 K": 0.14, "150 K": 0.154, "200 K": 0.163, "250 K": 0.168, "300 K": 0.172, "400 K": 0.175, "500 K": 0.177, "600 K": 0.179}}, "dielectric_response": {"method": "Perturbation theory in r²SCAN+rVV10 by our DFT code, on one shifted k-point, with the ions' part from the harmonic modes at Γ. One soft mode can dominate that part in a cell.", "known_error": "These weren't checked against measurements, and defect levels in a quenched cell's gap can inflate them. In 99 chalcogenide cells the electronic constant was a median 6% above that of a method in VASP, and the static one 9%.", "electronic_dielectric_constant": 4.77, "static_dielectric_constant": 6.17, "mean_born_charges_e": {"Ge": 2.16, "S": -1.4, "Se": -0.95, "Si": 2.34}}, "run_times": ["r²SCAN+rVV10 relaxation, perturbation theory with a field and Allen–Feldman sums in our DFT code (100 atoms): 775 s on 16 vCPUs (AMD EPYC)."]}